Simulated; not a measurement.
{"material": "amorphous Si₄₉H₄₀N₁₁ at 1.806 g/cm³", "nominal_atomic_percent": {"H": 40.0, "N": 11.0, "Si": 49.0}, "how_its_cells_were_made": "Learned potentials (NEPs) cooled 6 melts of about 138 atoms (starting temperature 2500 to 3000 K) at 5.5 to 360 K/ps, at the stated density. Of several coolings of each, the amorphous one of lowest energy was annealed by the learned potential PET-MAD. The amorphous ones were 4 from NEP89 and 2 from the NEP fitted to PBEsol. VASP, in r²SCAN+rVV10 without spin, then relaxed each glass's atoms at 0 K. Springs hindered gas molecules from forming while it was hot. The density is an input. So fast a quench leaves far more dangling bonds than a real film has, and the composition may really crystallise or unmix.", "cell": "Number 3 of 6. One cell's values scatter about the glass's.", "atoms_in_the_cell": {"H": 55, "N": 15, "Si": 67}, "structure": {"method": "A learned potential's quench, last relaxed in r²SCAN+rVV10 by our DFT code.", "cubic_cell_side_angstrom": 12.545, "positions_angstrom": {"H": [[3.11, 9.94, 1.0], [9.88, 4.87, 3.2], [0.1, 0.11, 8.34], [8.13, 3.75, 4.45], [0.88, 0.92, 0.63], [4.38, 9.03, 8.77], [2.7, 3.75, 6.77], [6.91, 10.09, 1.12], [9.79, 7.59, 10.4], [8.56, 6.16, 1.6], [9.24, 5.81, 7.36], [2.5, 2.33, 1.7], [3.41, 1.02, 11.4], [1.91, 6.0, 11.2], [1.62, 5.35, 7.62], [9.85, 6.27, 12.03], [10.14, 10.97, 7.38], [6.45, 7.09, 1.42], [8.47, 1.68, 1.57], [10.05, 12.26, 11.75], [6.55, 9.48, 9.09], [11.8, 11.76, 1.51], [11.19, 6.52, 8.63], [11.37, 3.39, 0.05], [2.93, 7.84, 10.18], [9.08, 6.53, 4.34], [3.41, 8.02, 6.85], [11.43, 5.86, 5.76], [5.75, 11.4, 9.58], [1.08, 10.86, 0.27], [0.04, 4.22, 9.97], [4.19, 10.76, 8.02], [11.19, 3.77, 8.04], [10.4, 2.25, 9.33], [9.2, 10.03, 1.71], [7.17, 2.5, 0.2], [10.56, 0.71, 2.16], [8.46, 1.48, 11.24], [1.07, 6.94, 9.15], [8.28, 4.04, 9.8], [3.7, 12.26, 0.69], [7.89, 6.4, 9.82], [11.97, 11.25, 10.07], [2.0, 10.5, 11.25], [7.59, 4.55, 2.27], [0.89, 1.7, 8.88], [1.96, 8.08, 12.45], [2.26, 12.3, 7.46], [7.65, 7.89, 11.92], [2.68, 3.78, 10.41], [2.69, 10.15, 9.76], [7.03, 9.36, 6.92], [3.22, 5.89, 7.85], [6.26, 5.36, 12.17], [11.5, 7.09, 3.84]], "N": [[8.26, 2.38, 7.78], [7.57, 11.54, 11.46], [7.28, 8.73, 11.46], [1.85, 10.44, 10.25], [9.31, 10.07, 0.7], [9.2, 0.01, 9.25], [1.02, 2.48, 8.25], [0.63, 5.12, 7.5], [7.71, 7.11, 9.12], [9.1, 7.01, 1.76], [11.95, 8.75, 9.68], [0.63, 10.26, 7.83], [9.08, 9.71, 9.38], [5.05, 10.39, 11.91], [5.19, 10.84, 2.29]], "Si": [[8.83, 0.89, 4.7], [5.74, 2.46, 0.64], [12.17, 12.16, 5.33], [10.43, 7.04, 0.63], [3.62, 5.12, 3.63], [8.85, 0.08, 10.95], [9.51, 1.66, 2.63], [6.15, 4.96, 7.16], [0.28, 7.15, 3.15], [7.68, 8.73, 9.65], [4.49, 5.79, 8.63], [0.84, 11.89, 7.3], [2.39, 2.35, 7.19], [2.88, 9.74, 4.2], [6.48, 7.86, 4.15], [9.63, 1.46, 8.34], [5.46, 2.41, 9.68], [7.78, 11.37, 4.62], [0.04, 3.87, 8.52], [11.67, 9.91, 4.91], [1.06, 1.93, 1.7], [5.01, 4.57, 12.42], [4.07, 2.85, 4.23], [4.89, 1.13, 11.5], [5.38, 8.68, 11.69], [7.8, 10.2, 12.52], [4.89, 9.22, 3.01], [12.35, 7.44, 8.57], [0.69, 9.48, 3.14], [12.13, 3.73, 1.3], [1.83, 6.59, 0.02], [5.64, 5.7, 4.64], [12.48, 6.03, 1.16], [7.42, 1.59, 6.42], [2.56, 1.31, 5.05], [10.75, 9.33, 0.06], [5.07, 7.63, 1.26], [10.66, 3.61, 3.08], [7.93, 6.52, 7.46], [4.41, 1.48, 7.85], [4.34, 7.87, 9.71], [8.98, 11.11, 8.32], [4.11, 4.18, 10.28], [1.79, 6.18, 4.64], [5.71, 12.05, 3.48], [2.34, 8.15, 5.82], [7.78, 8.39, 6.07], [9.31, 9.48, 4.58], [4.81, 11.8, 7.16], [0.32, 8.9, 6.77], [11.83, 2.95, 4.99], [12.49, 10.49, 1.15], [3.84, 11.84, 5.01], [5.86, 11.66, 11.03], [6.97, 4.01, 3.53], [5.77, 1.98, 2.92], [3.65, 5.79, 1.32], [0.33, 10.2, 9.53], [7.15, 11.76, 6.87], [10.65, 1.17, 6.16], [7.33, 3.49, 8.77], [0.13, 5.03, 5.84], [5.44, 2.83, 6.22], [4.24, 10.89, 0.85], [8.67, 7.59, 3.35], [0.58, 1.28, 3.93], [10.39, 8.95, 10.31]]}}, "density": {"method": "It's an input.", "g_per_cm3": 1.81}, "pressure": {"method": "The static pressure at that density, in r²SCAN+rVV10 by our DFT code.", "known_error": "It was within 1.5 GPa of VASP's in 19 films. It depends on the quench, and isn't a prediction of a deposited film's stress.", "gpa": 0.5}, "thermal_conductivity": {"method": "Calculated by the harmonic theory of Allen and Feldman, in r²SCAN+rVV10 without spin, by our plane-wave PAW DFT code. That relaxed the cell's atoms again at its volume, to 0.003 eV/Å, and found its force constants by perturbation theory, at 500 eV and the k-point (¼, ¼, ¼). They were interpolated to 4×4×4 wavevectors, with the long-ranged forces of the Born charges. A mode's diffusivity sums its couplings to the others by the heat flux, and we gave that sum's delta function a Gaussian's standard deviation of 1.2 meV, which is four spacings of the lower half of the modes. The modes have Bose–Einstein statistics, and the structure is frozen at every temperature. Anharmonicity, the long free paths of sound waves, any electrons' heat and a film's interfaces are left out.", "known_error": "It failed its check, and can read far too low. For 17 films of silicon nitride, silicon and carbon at room temperature, it gave a median 0.7 of the measured value, and 0.4 to 1.0 for eight in ten. It told them apart no better than one constant does. Hydrogenated silicon came out at a third of the measured value, and a bulk diamond-like carbon at under a tenth. Three carbon films read 0.8 to 1.5 at room temperature, and 0.4 to 0.9 at 100 K.", "at_300_k_w_per_m_k": 0.442, "along_x_y_and_z_at_300_k_w_per_m_k": [0.4, 0.504, 0.422], "by_temperature_w_per_m_k": {"100 K": 0.273, "150 K": 0.346, "200 K": 0.392, "250 K": 0.422, "300 K": 0.442, "400 K": 0.467, "500 K": 0.482, "600 K": 0.49}}, "dielectric_response": {"method": "Perturbation theory in r²SCAN+rVV10 by our DFT code, on a shifted 2×2×2 mesh, with the ions' part from the harmonic modes at Γ. One soft mode can dominate that part in a cell.", "known_error": "These weren't checked against measurements, and defect levels in a quenched cell's gap can inflate them. In 16 cells the electronic constant was a median 7% above that of a method in VASP, and the static one 11%.", "electronic_dielectric_constant": 6.74, "static_dielectric_constant": 8.42, "mean_born_charges_e": {"H": -0.39, "N": -2.49, "Si": 0.87}}, "notes_on_the_results": {"remarks": ["The cells together hold free molecules, which a real film might lose: 1 H3N, 1 H4N."]}, "run_times": ["r²SCAN+rVV10 relaxation, perturbation theory with a field and Allen–Feldman sums in our DFT code (137 atoms): 2,127 s on 16 vCPUs (AMD EPYC)."]}